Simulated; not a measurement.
{"formula": "VP3O9", "space_group": "Cc", "property": "band gap", "method": {"name": "HSE06, without phonons or spin–orbit coupling", "program": "dft", "known_error": "In our tests on seven magnetic oxides of Ti or V, HSE06's gap was 0.9 to 2.2 eV wider than the measured one."}, "notes": ["Excitations within a partly filled d shell can absorb light far below this gap.", "Coordinates of k are in the reciprocal axes of the conventional cell.", "The remaining notes are on the crystal's structure and ground state.", "r²SCAN+U can choose the wrong magnetic order, or give one to a crystal that really has none."], "caution": "The crystal's structure or ground state is in some doubt; see the notes after the results.", "values": {"band_gap_eV": 3.33, "gap_type": "direct", "valence_top_at": "zone-boundary point k = (0, 1, 0)", "conduction_bottom_at": "zone-boundary point k = (0, 1, 0)", "least_direct_gap_eV": 3.33, "sizes_of_the_largest_moments_within_atomic_spheres_μB": {"V": 1.57}}, "structure": {"cell": {"a": 13.242, "b": 19.169, "c": 9.473, "beta": 127.19}, "sites": [["V", "4a", 0, 0.0796, 0], ["V", "4a", 0.0034, 0.4116, 0.0035], ["V", "4a", 0.4812, 0.2553, 0.9666], ["P", "4a", 0.1287, 0.1958, 0.303], ["P", "4a", 0.1294, 0.1365, 0.8091], ["P", "4a", 0.146, 0.4728, 0.8382], ["P", "4a", 0.2253, 0.3552, 0.7098], ["P", "4a", 0.2529, 0.3135, 0.2546], ["P", "4a", 0.2653, 0.0197, 0.7743], ["P", "4a", 0.348, 0.1369, 0.6541], ["P", "4a", 0.3522, 0.1978, 0.1529], ["P", "4a", 0.3651, 0.4691, 0.6807], ["O", "4a", 0.0179, 0.214, 0.2987], ["O", "4a", 0.0283, 0.1094, 0.818], ["O", "4a", 0.0476, 0.4644, 0.8666], ["O", "4a", 0.0914, 0.1703, 0.6419], ["O", "4a", 0.0987, 0.163, 0.1381], ["O", "4a", 0.1295, 0.4695, 0.2211], ["O", "4a", 0.1288, 0.3086, 0.5641], ["O", "4a", 0.1343, 0.3374, 0.083], ["O", "4a", 0.1534, 0.0183, 0.1232], ["O", "4a", 0.1548, 0.4007, 0.7652], ["O", "4a", 0.22, 0.2609, 0.3525], ["O", "4a", 0.2177, 0.1445, 0.4625], ["O", "4a", 0.2171, 0.1897, 0.9669], ["O", "4a", 0.2282, 0.076, 0.8579], ["O", "4a", 0.2639, 0.4083, 0.6202], ["O", "4a", 0.2824, 0.4761, 0.0251], ["O", "4a", 0.3285, 0.0616, 0.7017], ["O", "4a", 0.3343, 0.2702, 0.2151], ["O", "4a", 0.3403, 0.3667, 0.3878], ["O", "4a", 0.34, 0.324, 0.873], ["O", "4a", 0.3565, 0.1887, 0.7781], ["O", "4a", 0.3678, 0.0209, 0.4307], ["O", "4a", 0.374, 0.1422, 0.278], ["O", "4a", 0.3978, 0.499, 0.8497], ["O", "4a", 0.4524, 0.2095, 0.1293], ["O", "4a", 0.4557, 0.1355, 0.6435], ["O", "4a", 0.4736, 0.4459, 0.6845]], "relaxed_in": "r²SCAN+U (U = 1 eV on V)", "starting_structure": "a measured one from the Crystallography Open Database"}, "ground_state": {"method": "r²SCAN+U", "program": "dft", "energy_above_hull_meV_per_atom": 0, "band_gap_eV": 1.62, "magnetic_order": "ferromagnetic", "kind_of_order_is_decided_in_this_method": false}, "notes_on_the_results": {"notes": ["Both edges belong to the majority spin.", "The remaining notes are on the crystal's structure and ground state.", "The magnetic order is undecided, since the lowest states are too close to rank with confidence."]}, "run_times": {"this_property": ["HSE06 single point with band energies (78 atoms, 6 k-points, bands at 4 k-points, spin-polarised): 4.2 min on 32 vCPUs (AMD EPYC)."]}}